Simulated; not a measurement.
{"formula": "Sr5Ga5Si", "space_group": "P-6m2", "property": "relaxed structure and formation energy", "method": {"name": "r²SCAN", "program": "dft", "known_error": "On alloys and other crystals with few anions or none in our tests, it missed measured formation enthalpies by 0.05 eV per atom and volumes by 1.5% on average. Its competing phases and elements may have used any of our builds. Put on one zero, their energies agreed within 0.13 meV per atom in nine of ten, but about one magnetic run in fifty ended in another state."}, "notes": ["A learned potential took the relaxation's first steps, and DFT finished it. No distortion of lower symmetry was looked for, except any that an order of spins or orbitals brings, so the crystal may be unstable against one.", "The hull is built from a list of measured and predicted phases of these elements, in the same method. Most of those were relaxed by a learned potential and then loosely by DFT, which in a few left the potential's cell as it was.", "The states at the Fermi level are averaged over about 0.1 eV.", "A label such as Sr1 counts that element's sites, in the structure's order.", "The formation energy is relative to fcc Sr (ferromagnetic in r²SCAN, unlike the real metal; the moments lower that metal by about 8 meV per Sr atom), α-Ga and diamond Si.", "Our list of phases has no other structure of this formula, so none was compared."], "values": {"formation_energy_eV_per_atom": -0.47, "energy_above_hull_meV_per_atom": 76, "cohesive_energy_eV_per_atom": 3.0, "band_gap_eV": 0.0, "states_at_fermi_level_per_eV_per_atom": 0.34, "unenhanced_sommerfeld_coefficient_mJ_per_K2_per_mol_of_atoms": 0.81, "density_g_per_cm3": 4.63, "volume_Å3_per_atom": 26.57, "magnetic_order": "none", "dimensions_of_bonding": 3, "is_polar": false, "nearest_neighbours_Å": {"Ga–Ga": 2.64, "Sr–Ga": 3.23, "Sr–Si": 3.29}, "neighbours": {"Sr1": "2 Ga at 3.23 Å, 3 Si at 3.29 Å and 6 Sr at 3.87 Å", "Sr2": "9 Ga (3 at 3.29 and 6 at 3.39 Å), 1 Si at 3.36 Å and 4 Sr (3 at 3.54 and 1 at 3.69 Å)", "Sr3": "6 Ga (3 at 3.49 and 3 at 3.53 Å), 7 Sr (3 at 3.54, 3 at 3.87 and 1 at 4.08 Å) and 3 Si at 3.87 Å", "Ga1": "3 Ga at 2.64 Å and 7 Sr (1 at 3.23, 3 at 3.29 and 3 at 3.49 Å)", "Ga2": "6 Ga (2 at 2.64, 2 at 2.68 and 2 at 3.01 Å) and 6 Sr (4 at 3.39 and 2 at 3.53 Å) [icosahedron]", "Si": "11 Sr (3 at 3.29, 2 at 3.36 and 6 at 3.87 Å)"}, "lowest_mixture_of_other_formulas": [{"formula": "SrGa2", "space_group": "P6/mmm", "share_of_atoms": 0.576, "formation_energy_eV_per_atom": -0.602, "structure_is_from": "the Materials Project"}, {"formula": "Sr2Si", "space_group": "Pnma", "share_of_atoms": 0.273, "formation_energy_eV_per_atom": -0.463, "structure_is_from": "the Materials Project"}, {"formula": "Sr8Ga7", "space_group": "P2_13", "share_of_atoms": 0.151, "formation_energy_eV_per_atom": -0.481, "structure_is_from": "the Materials Project"}], "energy_above_that_mixture_meV_per_atom": 76}, "structure": {"cell": {"a": 5.691, "c": 10.418}, "sites": [["Sr", "1a", 0, 0, 0], ["Sr", "2h", "1/3", "2/3", 0.323], ["Sr", "2i", "2/3", "1/3", 0.1956], ["Ga", "2g", 0, 0, 0.3097], ["Ga", "3k", 0.8237, 0.1763, 0.5], ["Si", "1c", "1/3", "2/3", 0]], "relaxed_in": "r²SCAN", "before_relaxation": {"source": "a guess, made by putting other elements into a known structure and scaling its cell", "space_group": "P-6m2", "cell": {"a": 5.712, "c": 10.533}, "sites": [["Sr", "1a", 0, 0, 0], ["Sr", "2h", "1/3", "2/3", 0.3206], ["Sr", "2i", "2/3", "1/3", 0.1913], ["Ga", "2g", 0, 0, 0.3066], ["Ga", "3k", 0.8265, 0.1735, 0.5], ["Si", "1c", "1/3", "2/3", 0]]}}, "notes_on_the_results": {"notes": ["No moments survive from a start with parallel spins."]}, "run_times": {"relaxation_and_ground_state": ["The learned potential PET-MAD, first guess at the structure, which DFT may not use (11 atoms): 10 s on 4 vCPUs (Intel Xeon).", "r²SCAN single point, 4 runs (11 atoms): from 9 s (144 k-points, light settings) to 24 s (405 k-points) on 4 vCPUs, summing to 72 s.", "r²SCAN relaxation (11 atoms, 196 k-points, 4 steps): 11 s on 16 vCPUs (AMD EPYC).", "r²SCAN single point with band energies (11 atoms, 196 k-points, bands at 90 k-points): 27 s on 16 vCPUs (Intel Xeon).", "Together these used 16 vCPU-minutes."]}}